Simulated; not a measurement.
{"formula": "LiAl2SbO6", "space_group": "R3", "property": "relaxed structure and formation energy", "method": {"name": "r²SCAN", "program": "dft", "known_error": "On oxides and halides in our tests, it missed measured formation enthalpies by 0.07 eV per atom and volumes by 1% on average. Its competing phases and elements may have used any of our builds. Put on one zero, their energies agreed within 0.13 meV per atom in nine of ten, but about one magnetic run in fifty ended in another state."}, "notes": ["A learned potential took the relaxation's first steps, and DFT finished it. No distortion of lower symmetry was looked for, except any that an order of spins or orbitals brings, so the crystal may be unstable against one.", "The values with spin–orbit coupling rest on a further run, with no atom moved. All the others leave it out.", "The hull is built from a list of measured and predicted phases of these elements, in the same method. Most of those were relaxed by a learned potential and then loosely by DFT, which in a few left the potential's cell as it was.", "A label such as Al1 counts that element's sites, in the structure's order.", "The formation energy is relative to bcc Li, fcc Al, rhombohedral Sb and O₂ molecules.", "Our list of phases has no other structure of this formula, so none was compared.", "The gap in r²SCAN is typically 20 to 30% too narrow, by our tests."], "structure": {"cell": {"a": 4.957, "c": 13.417}, "sites": [["Li", "3a", 0, 0, 0], ["Al", "3a", 0, 0, 0.217], ["Al", "3a", 0, 0, 0.7165], ["Sb", "3a", 0, 0, 0.5143], ["O", "9b", 0.0316, 0.3443, 0.7867], ["O", "9b", 0.058, 0.7057, 0.2829]], "relaxed_in": "r²SCAN", "before_relaxation": {"source": "a calculated one from the Alexandria database", "space_group": "R3", "cell": {"a": 5.016, "c": 13.57}, "sites": [["Li", "3a", 0, 0, 0], ["Al", "3a", 0, 0, 0.2173], ["Al", "3a", 0, 0, 0.7165], ["Sb", "3a", 0, 0, 0.5143], ["O", "9b", 0.0329, 0.3446, 0.7866], ["O", "9b", 0.0594, 0.7074, 0.283]]}}, "values": {"formation_energy_eV_per_atom": -2.519, "energy_above_hull_meV_per_atom": 71, "cohesive_energy_eV_per_atom": 5.35, "band_gap_eV": 4.03, "gap_is_direct": false, "least_direct_gap_eV": 4.09, "density_g_per_cm3": 4.86, "volume_Å3_per_atom": 9.52, "magnetic_order": "none", "formation_energy_with_spin_orbit_eV_per_atom": -2.515, "band_gap_with_spin_orbit_eV": 4.03, "least_direct_gap_with_spin_orbit_eV": 4.08, "dimensions_of_bonding": 3, "is_polar": true, "nearest_neighbours_Å": {"Al–O": 1.85, "Sb–O": 1.96, "Li–O": 2.01}, "neighbours": {"Li": "6 O (3 at 2.01 and 3 at 2.23 Å) [LiO₆ octahedron, uneven bonds, angles 74 to 109°]", "Al1": "6 O (3 at 1.85 and 3 at 2.02 Å) [AlO₆ octahedron, angles 83 to 99°]", "Al2": "6 O (3 at 1.89 and 3 at 1.99 Å) [AlO₆ octahedron, angles 79 to 97°]", "Sb": "6 O (3 at 1.96 and 3 at 2.01 Å) [SbO₆ octahedron, angles 79 to 104°]", "O1": "2 Al at 1.89 and 2.02 Å, 1 Sb at 1.96 Å and 1 Li at 2.23 Å", "O2": "2 Al at 1.85 and 1.99 Å, 1 Sb at 2.01 Å and 1 Li at 2.01 Å"}, "shortest_distances_of_other_pairs_Å": {"Al–Sb": 2.71, "Li–Al": 2.91, "Li–Sb": 3.52, "Al–Al": 3.63}, "lowest_mixture_of_other_formulas": [{"formula": "LiAl5O8", "space_group": "P4_332", "share_of_atoms": 0.467, "formation_energy_eV_per_atom": -3.235, "structure_is_from": "the Materials Project"}, {"formula": "LiSbO3", "space_group": "Pnna", "share_of_atoms": 0.333, "formation_energy_eV_per_atom": -1.853, "structure_is_from": "the Materials Project"}, {"formula": "AlSbO4", "space_group": "I4_1md", "share_of_atoms": 0.2, "formation_energy_eV_per_atom": -2.314, "structure_is_from": "OQMD"}], "energy_above_that_mixture_meV_per_atom": 71}, "notes_on_the_results": {"notes": ["Through its 6 O, Li shares a face with 1 Al, edges with 3 Al, and corners with 3 Al and 6 Sb. Through its 6 O, Al1 shares a face with 1 Li, edges with 3 Sb, and corners with 3 Li and 6 Al (Al–O–Al 137 to 142°). Through its 6 O, Al2 shares a face with 1 Sb, edges with 3 Li, and corners with 6 Al (Al–O–Al 137 to 142°) and 3 Sb. Through its 6 O, Sb shares a face with 1 Al, edges with 3 Al, and corners with 6 Li and 3 Al.", "No moments survive from a start with parallel spins.", "The band gap is indirect, from a point near k = (0.17, 0.11, 0.07) to Γ. The least direct gap lies at Γ. Here k is in the reciprocal axes of the conventional cell."]}, "run_times": {"relaxation_and_ground_state": ["The learned potential PET-MAD, first guess at the structure, which DFT may not use (10 atoms): 10 s on 4 vCPUs (AMD EPYC).", "r²SCAN single point, 3 runs (10 atoms): from 9 s (4×4×4 k-mesh) to 20 s (432 k-points) on 4 vCPUs (Intel Xeon), summing to 46 s.", "r²SCAN relaxation (10 atoms, 100 k-points, 6 steps): 17 s on 4 vCPUs (Intel Xeon).", "r²SCAN single point with band energies, 3 runs (10 atoms, 100 k-points): from 10 s (bands at 15 k-points) to 32 s (bands at 113 k-points) on 4 vCPUs (Intel Xeon), summing to 54 s.", "r²SCAN+SOC single point with band energies (10 atoms, 4×4×4 k-mesh, bands at 10 k-points): 31 s on 4 vCPUs (Intel Xeon).", "Together these used 11 vCPU-minutes."]}}